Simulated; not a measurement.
{"material": "Cr₃Ga on ZnO(10-10)", "family": "contacts to zinc oxide and gallium oxide", "design": {"semiconductor": "ZnO", "face": "(10-10)", "contact": "Cr3Ga"}, "name": "Cr₃Ga on ZnO(10-10)", "semiconductor": "ZnO", "semiconductor_face": "(10-10)", "contact": "Cr3Ga", "contact_structure": "relaxed from COD 1524415", "contact_space_group": "Pm-3n", "spin": "none, so any magnetic order is left out", "terminating_element": null, "segregated_element": null, "method": "Periodic cells of alternating semiconductor and contact, each with two interfaces and its own orientation of the contact, which takes the strain. The learned potential PET-MAD chose each cell's endings and arrangement. Our DFT code then relaxed all but the semiconductor's middle in r²SCAN (PAW, 480 eV). A barrier joins r²SCAN's Fermi level to the bulk's HSE06 band edges through the electrostatic potential in that middle, with spin–orbit coupling in the valence edge. It and the interface energy are means of the cell's two interfaces. The interface energy is against the bulk semiconductor and the strained contact, whose strain energy is the learned potential's, at the chemical potentials given, which are in the middle of any range that is left free, and against the pure element for any added atoms. That with no reservoir has each cell at the potentials that favour it least, of those that the two crystals allow. A relaxation has settled once its forces are under 0.12 eV/Å and the next step promises under 0.03 eV, or once they are under 0.35 eV/Å and two steps have gained under 0.03 eV.", "check_against_measurements": {"summary": "This method failed its comparison with measurements on such contacts. Against published electron barriers of 28 contacts on ZnO and β-Ga₂O₃, it was 0.57 eV off (root mean square), and 0.28 eV too low on average. The difference between two contacts was 0.75 eV off, which is worse than the 0.25 eV of predicting none, as it makes barriers vary with the metal far more than measured ones do. Compounds and interface energies are unchecked. That comparison came before the search was made to favour stoichiometric faces, and a rerun of most of its cases was still worse than predicting none. The calculated gaps of ZnO and β-Ga₂O₃ are only 2.50 and 4.19 eV, against a measured 3.35 (as quoted in Allen's thesis, University of Canterbury, 2008) and 4.88 (as quoted by Mock et al., Physical Review B 96, 245205, 2017), so hole barriers are probably too low. So these values are this method's, and aren't known to be a real contact's.", "properties": {}}, "notes": ["with one cell, the barrier is that of the arrangement found, and another search could give a different one", "every interface is clean and at 0 K; the search lets the outer 3 to 4 Å of each crystal mix, which for a reactive metal can take up most or all of the contact, as that may be only 11 Å thick", "the search is short and can miss the lowest arrangement, and the barriers have no image lowering or band bending", "the k-mesh is shifted to leave out the zone's centre, so states at a band's very edge aren't sampled; a negative barrier means that the Fermi level lies in the band, and its size is rough", "VASP supplied the band edges' small steps from the k-mesh to the true extrema, and the spin–orbit shift", "in choosing the cells, any more or less O than a stoichiometric face has was priced at whichever end of the semiconductor's range of chemical potentials favours it least"], "caution": "Some of these results are doubtful; see the notes after them.", "electron_barrier_eV": 0.01, "hole_barrier_eV": 2.49, "hse06_band_gap_eV": 2.5, "interface_energy_J_per_m2": 1.4, "interface_energy_with_no_reservoir_J_per_m2": 1.86, "values_are": "means over the cells", "cells_without_a_result": 0, "barrier_standard_error_eV": 0.27, "barrier_standard_error_is": "from the 0.27 eV by which such a contact's cells usually scatter", "chemical_potentials_against_the_elements_eV": {"Zn": -1.64, "O": -1.64, "Cr": -0.03, "Ga": -0.1}, "cells": [{"contact_face": "(111)", "contact_strains_percent": [0.6, -6.3], "area_angstrom2": 33.8, "formula": "Cr30Ga13O32Zn31", "electron_barrier_eV": 0.01, "hole_barrier_eV": 2.49, "interface_energy_J_per_m2": 1.4, "rough_electron_barriers_at_the_semiconductors_upper_and_lower_faces_from_the_field_in_its_middle_eV": [-0.13, 0.15], "k_mesh": [6, 6, 1], "largest_force_eV_per_angstrom": 0.294, "relaxation_settled": true, "thickest_mixed_layer_angstrom": 0.3, "contact_atoms": 43, "contact_atoms_over_3.6_angstrom_from_the_semiconductors": 23, "structure_from_the_learned_potential": {"lattice_angstrom": [[3.239, 5.226, 0.0], [-3.239, 5.226, 0.0], [-1.284, 2.639, 37.26]], "species": ["Ga", "Cr", "Cr", "Cr", "Ga", "Cr", "Cr", "Cr", "Ga", "O", "Ga", "O", "Zn", "Zn", "Zn", "Zn", "O", "O", "O", "O", "Zn", "Zn", "Zn", "O", "Zn", "O", "Zn", "O", "Zn", "O", "Zn", "O", "Zn", "O", "Zn", "O", "Zn", "O", "Zn", "O", "Zn", "O", "Zn", "O", "Zn", "O", "Zn", "O", "Zn", "O", "Zn", "O", "Zn", "O", "Zn", "Zn", "O", "O", "O", "Zn", "O", "Zn", "Zn", "Zn", "O", "O", "Zn", "O", "O", "Zn", "Zn", "O", "Ga", "O", "Ga", "Cr", "Cr", "Cr", "Ga", "Cr", "Cr", "Cr", "Ga", "Cr", "Cr", "Cr", "Ga", "Cr", "Cr", "Cr", "Ga", "Cr", "Cr", "Cr", "Ga", "Cr", "Cr", "Cr", "Ga", "Cr", "Cr", "Cr", "Ga", "Cr", "Cr", "Cr"], "cartesian_positions_angstrom": [[-1.679, 5.276, -13.511], [-0.853, 7.42, -12.77], [-0.033, 3.637, -12.727], [2.425, 4.814, -12.731], [1.598, 7.052, -12.057], [-2.441, 4.025, -11.504], [0.706, 1.287, -11.466], [-0.234, 5.475, -11.289], [1.586, 3.447, -10.815], [-1.766, 5.198, -10.27], [2.201, 5.583, -9.795], [0.36, 5.992, -9.373], [0.192, 7.966, -9.316], [0.136, 2.451, -9.164], [-0.016, 5.254, -7.543], [-0.029, 10.445, -7.493], [-0.007, 3.264, -7.461], [0.049, 8.444, -7.441], [-1.636, 5.852, -6.602], [1.59, 5.832, -6.517], [-1.597, 7.837, -6.525], [1.639, 7.801, -6.477], [1.616, 5.218, -4.639], [1.62, 3.236, -4.686], [-1.618, 5.25, -4.676], [-1.616, 3.27, -4.666], [0.0, 2.62, -3.74], [0.0, 0.64, -3.74], [0.0, 7.846, -3.74], [0.0, 5.866, -3.74], [0.0, 0.008, -1.87], [0.0, 8.479, -1.87], [0.0, 5.233, -1.87], [0.0, 3.253, -1.87], [1.619, 2.62, -0.935], [-1.619, 5.866, -0.935], [-1.619, 2.62, -0.935], [1.619, 5.866, -0.935], [-1.619, 5.233, 0.935], [-1.619, 3.253, 0.935], [1.619, 5.233, 0.935], [1.619, 3.253, 0.935], [0.0, 7.846, 1.87], [0.0, 5.866, 1.87], [0.0, 2.62, 1.87], [0.0, 0.64, 1.87], [0.0, 5.233, 3.74], [0.0, 3.253, 3.74], [0.0, 0.008, 3.74], [0.0, 8.479, 3.74], [-1.621, 2.623, 4.664], [1.623, 5.87, 4.676], [1.619, 2.616, 4.646], [-1.619, 5.861, 4.676], [-1.611, 5.193, 6.507], [1.643, 5.228, 6.518], [1.601, 3.249, 6.528], [-1.637, 3.214, 6.579], [0.004, 5.854, 7.435], [0.011, 2.575, 7.441], [0.033, 0.596, 7.492], [-0.052, 7.83, 7.462], [0.069, 5.182, 9.24], [0.064, 10.382, 9.329], [0.019, 3.215, 9.342], [-0.184, 8.416, 9.386], [1.554, 7.876, 10.066], [1.682, 5.935, 10.114], [-1.518, 5.722, 10.334], [1.483, 2.485, 10.438], [1.56, 5.4, 11.91], [-1.876, 3.234, 11.932], [-0.998, 5.068, 12.145], [0.593, 2.396, 12.415], [0.063, 9.369, 13.081], [-1.043, 2.596, 13.569], [0.896, 3.852, 13.675], [-2.129, 6.517, 13.865], [0.334, 6.175, 14.339], [-1.374, 4.329, 14.995], [2.752, 5.684, 15.047], [-0.613, 8.294, 15.153], [0.266, 2.642, 15.81], [1.094, 7.407, 16.41], [-1.277, 6.123, 16.422], [1.07, 4.859, 16.445], [0.282, 9.623, 17.078], [-0.543, 3.955, 17.763], [-1.355, 7.873, 17.77], [-0.552, 1.36, 17.789], [0.282, 6.149, 18.457], [-2.135, 5.688, 19.099], [1.924, 4.409, 19.108], [1.103, 8.351, 19.117], [0.28, 2.67, 19.786], [-0.54, 7.436, 20.459], [1.872, 6.154, 20.462], [-0.544, 4.877, 20.472], [0.282, 9.642, 21.114], [1.12, 3.972, 21.786], [-1.331, 2.685, 21.8], [-2.125, 6.61, 21.801], [0.281, 6.17, 22.506], [2.712, 5.695, 23.127], [-1.385, 4.442, 23.145], [-0.547, 8.393, 23.155]]}, "structure_relaxed_in_r2scan": {"lattice_angstrom": [[3.239, 5.226, 0.0], [-3.239, 5.226, 0.0], [-1.436, 2.711, 37.259]], "species": ["Ga", "Cr", "Cr", "Cr", "Ga", "Cr", "Cr", "Cr", "Ga", "O", "Ga", "O", "Zn", "Zn", "Zn", "Zn", "O", "O", "O", "O", "Zn", "Zn", "Zn", "O", "Zn", "O", "Zn", "O", "Zn", "O", "Zn", "O", "Zn", "O", "Zn", "O", "Zn", "O", "Zn", "O", "Zn", "O", "Zn", "O", "Zn", "O", "Zn", "O", "Zn", "O", "Zn", "O", "Zn", "O", "Zn", "Zn", "O", "O", "O", "Zn", "O", "Zn", "Zn", "Zn", "O", "O", "Zn", "O", "O", "Zn", "Zn", "O", "Ga", "O", "Ga", "Cr", "Cr", "Cr", "Ga", "Cr", "Cr", "Cr", "Ga", "Cr", "Cr", "Cr", "Ga", "Cr", "Cr", "Cr", "Ga", "Cr", "Cr", "Cr", "Ga", "Cr", "Cr", "Cr", "Ga", "Cr", "Cr", "Cr", "Ga", "Cr", "Cr", "Cr"], "cartesian_positions_angstrom": [[-1.532, 5.307, -13.422], [-0.73, 7.489, -12.731], [0.138, 3.637, -12.639], [2.562, 4.862, -12.679], [1.656, 7.065, -11.995], [-2.128, 4.087, -11.31], [0.858, 1.383, -11.464], [-0.3, 5.567, -11.082], [1.84, 3.501, -10.714], [-1.856, 5.438, -10.048], [2.309, 5.715, -9.713], [0.395, 5.941, -9.309], [0.401, 7.974, -9.216], [-0.214, 2.903, -9.49], [-0.015, 5.286, -7.483], [-0.019, 10.459, -7.469], [-0.025, 3.315, -7.522], [0.048, 8.464, -7.36], [-1.645, 5.888, -6.571], [1.603, 5.864, -6.48], [-1.652, 7.873, -6.594], [1.683, 7.833, -6.479], [1.619, 5.203, -4.644], [1.613, 3.228, -4.687], [-1.618, 5.26, -4.691], [-1.61, 3.282, -4.639], [0.0, 2.62, -3.74], [0.0, 0.64, -3.74], [0.0, 7.846, -3.74], [0.0, 5.866, -3.74], [0.0, 0.008, -1.87], [0.0, 8.479, -1.87], [0.0, 5.233, -1.87], [0.0, 3.253, -1.87], [1.619, 2.62, -0.935], [-1.619, 5.866, -0.935], [-1.619, 2.62, -0.935], [1.619, 5.866, -0.935], [-1.619, 5.233, 0.935], [-1.619, 3.253, 0.935], [1.619, 5.233, 0.935], [1.619, 3.253, 0.935], [0.0, 7.846, 1.87], [0.0, 5.866, 1.87], [0.0, 2.62, 1.87], [0.0, 0.64, 1.87], [0.0, 5.233, 3.74], [0.0, 3.253, 3.74], [0.0, 0.008, 3.74], [0.0, 8.479, 3.74], [-1.622, 2.623, 4.679], [1.624, 5.871, 4.666], [1.619, 2.616, 4.658], [-1.619, 5.861, 4.664], [-1.606, 5.194, 6.509], [1.645, 5.235, 6.525], [1.597, 3.257, 6.523], [-1.641, 3.217, 6.579], [0.004, 5.869, 7.414], [0.011, 2.58, 7.467], [0.038, 0.602, 7.472], [-0.061, 7.843, 7.493], [0.063, 5.212, 9.241], [0.081, 10.4, 9.339], [0.008, 3.243, 9.333], [-0.202, 8.441, 9.392], [1.541, 7.908, 10.097], [1.689, 5.968, 10.067], [-1.511, 5.76, 10.313], [1.449, 2.516, 10.484], [1.539, 5.368, 11.859], [-1.898, 3.245, 11.944], [-0.991, 5.112, 12.151], [0.583, 2.419, 12.385], [0.068, 9.384, 13.109], [-1.003, 2.602, 13.542], [0.86, 3.913, 13.656], [-2.112, 6.571, 13.863], [0.341, 6.219, 14.384], [-1.389, 4.388, 15.041], [2.744, 5.71, 15.069], [-0.627, 8.343, 15.212], [0.244, 2.686, 15.806], [1.089, 7.458, 16.443], [-1.29, 6.186, 16.447], [1.07, 4.894, 16.485], [0.291, 9.672, 17.109], [-0.526, 4.0, 17.778], [-1.368, 7.936, 17.799], [-0.524, 1.412, 17.821], [0.281, 6.204, 18.485], [-2.152, 5.749, 19.134], [1.946, 4.474, 19.155], [1.077, 8.416, 19.175], [0.281, 2.743, 19.825], [-0.52, 7.514, 20.487], [1.855, 6.239, 20.519], [-0.529, 4.961, 20.537], [0.282, 9.72, 21.18], [1.087, 4.073, 21.828], [-1.301, 2.766, 21.853], [-2.148, 6.704, 21.875], [0.281, 6.278, 22.565], [2.726, 5.807, 23.162], [-1.41, 4.578, 23.241], [-0.54, 8.476, 23.23]]}}], "notes_on_the_results": {"notes": ["at electron barriers under 0.37 eV the Fermi level is inside r²SCAN's own conduction band, whose electrons may hold the barrier up", "the search could add or remove atoms at the chemical potentials given, as if from a reservoir, and the interface energy includes what that gained; had the two crystals been their only source, with pure elements left over, the same cells would give 1.86 J/m², or less if those elements reacted in turn"]}, "run_times": ["structure search with the learned potential PET-MAD (106 atoms): 523 s on 16 vCPUs (Intel Xeon).", "r²SCAN relaxation in our DFT code (106 atoms): 386 s on 16 vCPUs (AMD EPYC).", "r²SCAN single point in our DFT code (106 atoms): 599 s on 16 vCPUs (AMD EPYC)."]}